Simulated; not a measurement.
{"formula": "Nd2MgIrO6", "space_group": "P2_1/c", "property": "Bader charges", "method": {"name": "r²SCAN, with Bader's analysis of the density", "program": "our DFT code", "known_error": "In our tests on ten compounds of lanthanides with 4f in the core, our DFT code's charge on the lanthanide was 0.03 to 0.08 e higher than VASP's, and no other element's differed by more."}, "notes": ["A Bader charge is not an oxidation state: in a salt it's usually smaller, and in an alloy it also counts how the atoms share the space.", "Our own script averages the atoms' charges, and gives any maximum of the density on a bond between two like atoms of a non-metal or metalloid to those atoms.", "The values leave out spin–orbit coupling.", "The remaining notes are on the crystal's structure and ground state.", "Nd is calculated as trivalent, with its 4f electrons held in the core, so their moment and levels are left out. Its PAW file is pslibrary's, regenerated with an added f projector that was set by agreement with VASP.", "The ground state's values with spin–orbit coupling are our DFT code's without it, plus the changes that VASP finds in r²SCAN, since our DFT code can't add it with our PAW files that hold 4f electrons in the core.", "The magnetic orders were compared without spin–orbit coupling, which is strong on Ir, and can change which is lowest.", "r²SCAN can choose the wrong magnetic order, or give one to a crystal that really has none."], "caution": "The crystal's structure or ground state is in some doubt; see the notes after the results.", "values": {"mean_charges_e": {"Nd": 2.21, "Mg": 1.76, "Ir": 1.69, "O": -1.31}, "mean_basin_volumes_Å3": {"Nd": 15.8, "Mg": 4.4, "Ir": 11.9, "O": 12.3}}, "structure": {"cell": {"a": 5.465, "b": 5.721, "c": 9.516, "beta": 125.29}, "sites": [["Nd", "4e", 0.2665, 0.0611, 0.7483], ["Mg", "2a", 0, 0, 0], ["Ir", "2d", 0.5, 0, 0.5], ["O", "4e", 0.1592, 0.0251, 0.2527], ["O", "4e", 0.2504, 0.7052, 0.0511], ["O", "4e", 0.3548, 0.2088, 0.0485]], "relaxed_in": "r²SCAN", "starting_structure": "a calculated one from the Materials Project"}, "ground_state": {"method": "r²SCAN", "program": "our DFT code", "energy_above_hull_meV_per_atom": 0, "magnetic_order_without_4f_moments": "antiferromagnetic", "kind_of_order_is_decided_in_this_method": false}, "notes_on_the_results": {"notes": ["The remaining notes are on the crystal's structure and ground state.", "The magnetic order is undecided, since the lowest states are too close to rank with confidence.", "The gap depends on the order: in r²SCAN and on the same k-points, another state, with a net moment of 1.0 μB per formula unit, has a gap that is 0.16 eV narrower.", "The ground state's band edges weren't searched for again with spin–orbit coupling, so its gap with that may be too wide.", "Without a U, the gap in r²SCAN of a compound with moments on an open d shell can be several times too narrow.", "Spin–orbit coupling takes the ground state's largest spin moment from 0.45 to 0.27 μB, as VASP has it in r²SCAN."]}, "run_times": {"this_property": ["Our DFT code, r²SCAN single point with Bader charges (40 atoms, 80 k-points, spin-polarised): 56 s on 16 vCPUs (AMD EPYC)."]}}